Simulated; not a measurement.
{"formula": "ZnTiN2", "space_group": "I-42d", "property": "Raman spectrum", "method": {"name": "harmonic modes at Γ, from force constants, Born charges and Raman tensors by perturbation theory in r²SCAN, with Placzek's formula for a powder's areas at 532 nm and 300 K, off resonance", "program": "The DFT code, with our own scripts for the modes, their symmetries and their areas", "known_error": "In our tests on 40 insulators, half of 110 measured Raman lines were met within 1.4%, and nine in ten within 7%; the line of largest area was the one that is measured strongest in 8 of 10 crystals (whose spectra we took from memory), and no efficiency was set against a measured one."}, "notes": ["Strongest means of largest area. Widths aren't calculated, and a narrow line may stand taller.", "Stability away from Γ wasn't calculated.", "The remaining notes are on the crystal's structure and ground state.", "The gap in r²SCAN is typically 20 to 30% too narrow, by our tests."], "caution": "Some of these results are doubtful; see the notes after them.", "values": {"lines_allowed_by_symmetry": 13, "strongest_line_cm-1": 623, "strongest_line_percent_of_area": 37, "strongest_line_efficiency_1e-9_per_cm_per_sr": 980, "total_efficiency_1e-9_per_cm_per_sr": 2600, "lines": [{"frequency_cm-1": 158, "symmetry": "E", "area_percent_of_strongest": "<1", "kinetic_energy_and_motion": "Zn 90%"}, {"frequency_cm-1": 175, "symmetry": "B1", "area_percent_of_strongest": "<1", "kinetic_energy_and_motion": "Zn 94%"}, {"frequency_cm-1": 191, "symmetry": "B2", "area_percent_of_strongest": "<1", "kinetic_energy_and_motion": "Zn 50%, Ti 40%"}, {"frequency_cm-1": 224, "symmetry": "E", "area_percent_of_strongest": 9, "kinetic_energy_and_motion": "Zn 45%, Ti 42%"}, {"frequency_cm-1": 309, "symmetry": "E", "area_percent_of_strongest": "<1", "kinetic_energy_and_motion": "Ti 65%, N 23%"}, {"frequency_cm-1": 382, "symmetry": "B1", "area_percent_of_strongest": 4, "kinetic_energy_and_motion": "Ti 74%, N 20%"}, {"frequency_cm-1": 438, "symmetry": "E", "area_percent_of_strongest": 1, "kinetic_energy_and_motion": "N 92%; stretches Zn–N"}, {"frequency_cm-1": 462, "symmetry": "B2", "area_percent_of_strongest": 1, "kinetic_energy_and_motion": "N 89%; stretches Zn–N"}, {"frequency_cm-1": 562, "symmetry": "E", "area_percent_of_strongest": 10, "kinetic_energy_and_motion": "N 75%, Ti 25%; stretches Ti–N"}, {"frequency_cm-1": 598, "symmetry": "E", "area_percent_of_strongest": 79, "kinetic_energy_and_motion": "N 72%, Ti 28%; stretches Ti–N"}, {"frequency_cm-1": 608, "symmetry": "B2", "area_percent_of_strongest": 48, "kinetic_energy_and_motion": "N 81%, Ti 19%; stretches Ti–N"}, {"frequency_cm-1": 614, "symmetry": "B1", "area_percent_of_strongest": 16, "kinetic_energy_and_motion": "N 79%, Ti 21%; stretches Ti–N and Zn–N"}, {"frequency_cm-1": 623, "symmetry": "A1", "area_percent_of_strongest": 100, "kinetic_energy_and_motion": "N 100%; stretches Zn–N and Ti–N"}], "optical_modes_by_where_symmetry_allows_them": {"Raman": "A1 + 3B1", "Raman and infrared": "3B2 + 6E", "neither Raman nor infrared": "2A2"}, "mean_electronic_permittivity": 7.4}, "structure": {"cell": {"a": 4.576, "c": 9.133}, "sites": [["Zn", "4a", 0, 0, 0], ["Ti", "4b", 0, 0, 0.5], ["N", "8d", 0.2726, 0.25, 0.125]], "relaxed_in": "r²SCAN", "starting_structure": "a calculated one from the Alexandria database"}, "ground_state": {"method": "r²SCAN", "program": "dft", "energy_above_hull_meV_per_atom": 11, "magnetic_order": "none"}, "notes_on_the_results": {"notes": ["With a least direct gap of only 2.85 eV in r²SCAN, the Raman strengths are rough, and in our test a gap of 1.2 eV gave ZnO the wrong strongest line. They grow fast as a gap narrows, so any error in the gap shows in them, and a laser of 2.33 eV that is near the real gap, or above it, gives other strengths, by resonance.", "Polar modes are given at their transverse frequencies, with only the Raman area that is scattered within about 15 cm⁻¹ of those. Their longitudinal and oblique waves scatter at other frequencies, up to 818 cm⁻¹, and are left out of the lines, the total and the shares.", "The remaining notes are on the crystal's structure and ground state.", "The crystal lies 11 meV per atom above another structure of this formula, one from the Materials Project in space group Pna2_1."]}, "run_times": {"this_property": ["r²SCAN DFPT Γ-point phonons, permittivity and Born charges with their ground state (8 atoms, 147 k-points, 147-point k-mesh for the density and further k-points of its own for the field's response): 14 s on 16 vCPUs (AMD EPYC).", "r²SCAN DFPT Raman tensors and χ⁽²⁾ with their ground state (8 atoms, 5×5×5 k-mesh, 5×5×5 k-mesh for the density and further k-points of its own for the field's response): 16 s on 16 vCPUs (AMD EPYC).", "Together these used 8.0 vCPU-minutes."]}}